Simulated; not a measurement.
{"material": "amorphous SiO₂/largely crystalline HfO₂ with an oxide layer of 75% Sn and 25% Ge", "family": "dipole layers between amorphous silica and largely crystalline hafnia", "design": {"dopant": "Sn", "codopant": "Ge", "share": 25}, "added_cations_1e14_per_cm2": {"Ge": 1.81, "Sn": 5.44}, "method": "Learned potentials made this structure. NEP89 quenched the two films, and PET-MAD relaxed them, and then, with every mass set to 25 u, melted the middle of the stack at 5000 K, held it at 3200 K for 4.5 ps, cooled it to 1400 K in 9 ps and then to 100 K, and relaxed it. r²SCAN at 500 eV (PAW, Γ point, dipole correction) then relaxed it for up to 12 steps, towards 0.12 eV/Å. Atoms tagged 0 stayed where the potentials put them, and those tagged 2 moved as one body. The undoped stacks' and crystalline oxides' values were calculated beforehand in the DFT code, with the same PAW files. A threshold shift is the vacuum step of a blank, which is the same stack with a layer of HfO₂, less this stack's.", "check_against_measurements": "This method missed its check: for six elements, differences between mean shifts were 0.32 V off, where 0.25 was allowed and predicting no change gives 0.44. That supports a large change's direction, and not its size. The other quantities are unchecked. No measured shift was compared for Ge. No measured shift was compared for Sn.", "limits": "There is no silicon channel, gate metal or fixed charge, and the layer was put at the interface by hand. The potentials have no explicit long-range electrostatics. PET-MAD's energies favour large dipoles more than r²SCAN's do, so it probably exaggerates differences between layers. The slab's free faces can set its gap. The melt's height is fixed by an assumed volume for each oxide, which the added thickness mostly repeats.", "note": "This is one small glass. Its step scatters from glass to glass by 0.6 to 1.2 V, depending on the layer, so only the mean of many is a prediction. A state's shares are as the DFT code divides it among the atoms, and another division would give other shares.", "zero_of_the_shifts": "The blank only adds HfO₂ to HfO₂, which should shift nothing, yet its vacuum step lies 0.26 ± 0.05 V from that of the stack with no layer, for an unknown cause. So the zero of these shifts is unsure by about that much, and those from the blank were mostly more negative than the measured ones.", "threshold_shift_of_all_cells_V": {"mean": 0.03, "standard_error": 0.074, "cells": 123, "mean_from_the_stack_with_no_layer": 0.295}, "r2SCAN": {"vacuum_step_hafnia_less_silica_eV": -1.717, "slab_gap_eV": 3.461, "highest_filled_state_shares": {"Si": 0.0, "O": 0.95, "Hf": 0.04, "Sn": 0.0, "Ge": 0.0}, "lowest_empty_state_shares": {"Si": 0.01, "O": 0.59, "Hf": 0.07, "Sn": 0.29, "Ge": 0.03}, "threshold_shift_V": 0.189, "largest_force_left_eV_per_angstrom": 0.092, "dopants": {"Ge": {"effective_coordination_number": 3.97, "oxygen_bond_angstrom": 1.752, "share_of_its_oxygens_on_Si": 0.25, "share_of_its_oxygens_on_Hf": 0.25}, "Sn": {"effective_coordination_number": 5.35, "oxygen_bond_angstrom": 2.048, "share_of_its_oxygens_on_Si": 0.13, "share_of_its_oxygens_on_Hf": 0.77}}, "Si_O_Si_bridges": 44, "oxygens_on_one_Si": 8, "O_O_bonds": 0}, "structure_from_the_learned_potentials": {"cell_angstrom": [10.5, 10.5, 29.0], "elements": "Si O O O O O O O O O Si O Si O O Si Si Si O O O O Si O O O O O Si O O Si O O O Si Si O O O O O O O O Si O Si O O Si Si Si O Si Si Si Si O O Si O O Si O O O Si O O Si O O O Hf Hf Hf O O Hf Hf O O O O Hf O O O Hf O O Hf O O O Hf O O Hf Hf Hf O Hf O O O O Hf O Hf O O O Hf Hf O O O O Hf O Hf O Hf O O O O Hf O O O O O O O Hf O O O O Hf Hf O O Sn O Sn O Ge Sn Ge O O O O O O O O O O O Sn O Sn Sn", "tags": "101111111000101100001001001001001111110001001000101111111000110011000111211211111111222211121212121221211221222221112122212122121222112111211222111111111111111111111111", "positions_angstrom": [[6.725, 4.131, 11.411], [1.604, 3.578, 8.447], [9.158, 1.582, 9.332], [10.262, 3.641, 10.413], [7.636, 5.42, 11.843], [8.074, 9.775, 9.754], [6.914, 0.019, 12.109], [5.797, 4.64, 10.153], [5.526, 9.29, 10.292], [5.848, 6.997, 8.81], [1.526, 3.075, 6.914], [8.261, 9.441, 5.183], [9.252, 2.413, 10.699], [1.726, 1.472, 6.849], [9.768, 7.017, 11.756], [0.369, 8.177, 11.552], [8.939, 3.014, 5.829], [4.393, 4.19, 6.856], [9.164, 0.213, 7.306], [5.529, 4.785, 5.798], [3.932, 0.857, 10.361], [5.599, 0.946, 6.011], [9.341, 0.075, 5.688], [0.021, 9.457, 12.489], [7.541, 5.536, 7.367], [2.897, 3.779, 6.25], [2.651, 1.591, 15.768], [0.413, 10.182, 5.426], [8.28, 0.438, 8.626], [1.828, 7.561, 11.879], [4.138, 5.215, 8.089], [7.196, 8.347, 5.815], [1.631, 5.389, 10.436], [7.36, 7.999, 11.556], [1.414, 0.615, 9.699], [0.38, 0.529, 12.71], [1.503, 9.543, 9.264], [5.867, 3.493, 12.612], [1.435, 9.415, 7.666], [3.192, 10.084, 5.778], [8.231, 4.339, 5.126], [9.852, 1.476, 11.88], [5.116, 2.912, 7.552], [6.744, 0.899, 8.341], [8.377, 6.655, 9.557], [7.1, 5.345, 5.808], [7.702, 2.66, 6.853], [7.386, 6.855, 8.311], [2.957, 9.022, 9.757], [7.171, 6.848, 5.127], [1.301, 3.885, 10.002], [4.916, 5.796, 9.404], [2.432, 1.296, 10.793], [7.776, 2.978, 10.973], [4.273, 9.952, 9.593], [8.288, 6.735, 11.184], [6.993, 9.418, 10.915], [1.708, 10.411, 6.41], [7.702, 8.119, 7.344], [9.097, 1.572, 5.037], [1.962, 7.858, 16.434], [3.164, 5.495, 12.694], [4.488, 10.1, 8.007], [6.295, 1.896, 7.15], [0.37, 8.667, 9.992], [1.936, 0.747, 12.236], [5.653, 8.899, 5.833], [4.717, 10.113, 6.398], [10.487, 3.394, 6.34], [2.298, 2.891, 10.808], [2.637, 6.241, 11.384], [3.931, 6.507, 10.451], [4.758, 5.964, 23.963], [1.206, 4.255, 18.417], [7.088, 7.958, 16.166], [6.197, 9.467, 22.436], [7.896, 4.288, 19.858], [3.235, 8.813, 16.12], [3.789, 9.504, 20.138], [7.963, 0.862, 19.922], [2.699, 7.711, 19.874], [7.306, 3.702, 15.132], [6.471, 2.546, 20.3], [3.708, 2.33, 19.952], [2.316, 5.966, 23.911], [0.946, 2.466, 22.431], [10.009, 9.465, 23.962], [5.082, 0.716, 22.145], [1.262, 6.061, 20.323], [5.686, 2.84, 14.473], [1.4, 3.581, 14.172], [10.331, 7.716, 22.148], [5.304, 9.436, 18.777], [5.083, 7.715, 22.149], [6.669, 4.023, 18.227], [10.332, 4.216, 22.147], [10.051, 9.639, 17.8], [2.316, 2.466, 23.904], [6.907, 8.068, 18.297], [8.863, 4.214, 23.54], [6.2, 2.465, 22.441], [5.182, 2.45, 18.568], [10.009, 5.965, 23.962], [8.091, 7.826, 19.874], [3.738, 5.879, 20.127], [5.082, 4.214, 22.148], [2.358, 0.713, 21.949], [8.44, 6.575, 15.847], [0.948, 5.966, 22.436], [2.316, 9.469, 23.909], [3.61, 4.213, 23.537], [7.567, 2.468, 23.918], [7.61, 4.211, 21.956], [9.044, 5.956, 20.148], [2.656, 4.13, 19.86], [7.705, 4.912, 16.55], [7.61, 0.721, 21.956], [1.228, 2.414, 20.248], [7.609, 7.715, 21.955], [4.757, 9.465, 23.96], [3.61, 0.714, 23.534], [4.318, 4.088, 15.06], [6.197, 5.964, 22.438], [6.513, 5.977, 20.15], [3.611, 7.714, 23.538], [7.567, 9.469, 23.909], [6.564, 9.46, 20.385], [2.36, 4.217, 21.95], [1.304, 9.342, 20.239], [8.862, 7.715, 23.538], [10.011, 2.464, 23.96], [10.331, 0.715, 22.144], [6.619, 8.667, 14.344], [1.981, 6.536, 15.482], [4.758, 2.463, 23.963], [8.913, 1.111, 17.843], [4.089, 4.183, 18.275], [2.42, 0.585, 19.784], [7.567, 5.966, 23.911], [9.045, 9.692, 19.726], [3.917, 0.548, 18.127], [2.36, 7.715, 21.954], [0.947, 9.466, 22.435], [8.863, 0.715, 23.539], [9.623, 7.694, 18.411], [1.8, 7.195, 18.0], [0.013, 2.531, 18.363], [6.062, 6.15, 16.781], [0.082, 5.969, 18.685], [4.881, 0.621, 14.179], [1.122, 2.172, 15.173], [5.169, 5.879, 18.601], [6.438, 10.284, 13.768], [9.088, 2.598, 19.89], [6.516, 0.734, 18.549], [0.668, 8.821, 16.396], [7.388, 1.042, 14.616], [8.427, 9.496, 16.538], [4.315, 7.694, 18.487], [0.302, 0.903, 14.275], [5.734, 9.724, 16.634], [0.945, 0.67, 18.31], [0.015, 2.714, 16.384], [5.583, 1.943, 16.506], [7.313, 0.716, 16.596], [9.161, 4.565, 18.01], [3.976, 0.178, 16.038], [2.703, 4.997, 14.501]]}, "structure_after_r2SCAN": {"cell_angstrom": [10.5, 10.5, 29.0], "elements": "Si O O O O O O O O O Si O Si O O Si Si Si O O O O Si O O O O O Si O O Si O O O Si Si O O O O O O O O Si O Si O O Si Si Si O Si Si Si Si O O Si O O Si O O O Si O O Si O O O Hf Hf Hf O O Hf Hf O O O O Hf O O O Hf O O Hf O O O Hf O O Hf Hf Hf O Hf O O O O Hf O Hf O O O Hf Hf O O O O Hf O Hf O Hf O O O O Hf O O O O O O O Hf O O O O Hf Hf O O Sn O Sn O Ge Sn Ge O O O O O O O O O O O Sn O Sn Sn", "tags": "101111111000101100001001001001001111110001001000101111111000110011000111211211111111222211121212121221211221222221112122212122121222112111211222111111111111111111111111", "positions_angstrom": [[6.767, 4.175, 11.392], [1.604, 3.578, 8.447], [9.156, 1.573, 9.347], [10.306, 3.628, 10.423], [7.67, 5.459, 11.839], [8.076, 9.767, 9.743], [6.936, 0.072, 12.081], [5.809, 4.663, 10.155], [5.53, 9.285, 10.306], [5.848, 6.997, 8.81], [1.526, 3.075, 6.914], [8.261, 9.441, 5.183], [9.276, 2.419, 10.7], [1.726, 1.472, 6.849], [9.786, 7.077, 11.769], [0.393, 8.234, 11.579], [8.939, 3.014, 5.829], [4.393, 4.19, 6.856], [9.164, 0.213, 7.306], [5.529, 4.785, 5.798], [3.976, 0.872, 10.356], [5.599, 0.946, 6.011], [9.341, 0.075, 5.688], [0.075, 9.501, 12.549], [7.541, 5.536, 7.367], [2.897, 3.779, 6.25], [2.763, 1.69, 15.795], [0.413, 10.182, 5.426], [8.28, 0.438, 8.626], [1.846, 7.592, 11.886], [4.138, 5.215, 8.089], [7.196, 8.347, 5.815], [1.641, 5.405, 10.456], [7.376, 8.033, 11.58], [1.456, 0.66, 9.673], [0.428, 0.581, 12.722], [1.519, 9.58, 9.261], [5.932, 3.556, 12.621], [1.435, 9.415, 7.666], [3.192, 10.084, 5.778], [8.231, 4.339, 5.126], [9.867, 1.49, 11.896], [5.116, 2.912, 7.552], [6.744, 0.899, 8.341], [8.384, 6.685, 9.561], [7.1, 5.345, 5.808], [7.702, 2.66, 6.853], [7.386, 6.855, 8.311], [2.963, 9.051, 9.771], [7.171, 6.848, 5.127], [1.334, 3.898, 10.001], [4.917, 5.801, 9.393], [2.478, 1.327, 10.77], [7.811, 3.018, 10.964], [4.291, 9.96, 9.592], [8.311, 6.781, 11.187], [7.0, 9.438, 10.911], [1.708, 10.411, 6.41], [7.702, 8.119, 7.344], [9.097, 1.572, 5.037], [2.133, 7.987, 16.417], [3.253, 5.571, 12.676], [4.488, 10.1, 8.007], [6.295, 1.896, 7.15], [0.381, 8.74, 10.026], [1.971, 0.789, 12.215], [5.653, 8.899, 5.833], [4.717, 10.113, 6.398], [10.487, 3.394, 6.34], [2.363, 2.926, 10.79], [2.656, 6.28, 11.37], [3.929, 6.537, 10.416], [5.021, 6.116, 23.954], [1.398, 4.402, 18.422], [7.248, 8.082, 16.136], [6.46, 9.619, 22.427], [8.122, 4.445, 19.84], [3.4, 8.95, 16.125], [4.012, 9.659, 20.133], [8.178, 1.013, 19.898], [2.916, 7.863, 19.866], [7.44, 3.806, 15.138], [6.711, 2.697, 20.289], [3.934, 2.484, 19.947], [2.58, 6.118, 23.902], [1.21, 2.618, 22.422], [10.272, 9.618, 23.954], [5.345, 0.869, 22.136], [1.483, 6.215, 20.31], [5.802, 2.958, 14.484], [1.538, 3.684, 14.151], [10.594, 7.868, 22.139], [5.516, 9.581, 18.776], [5.346, 7.867, 22.14], [6.878, 4.169, 18.213], [10.596, 4.369, 22.138], [10.228, 9.786, 17.747], [2.58, 2.618, 23.895], [7.108, 8.208, 18.285], [9.126, 4.366, 23.531], [6.463, 2.618, 22.432], [5.398, 2.607, 18.569], [10.272, 6.117, 23.953], [8.306, 7.983, 19.854], [3.962, 6.03, 20.124], [5.345, 4.366, 22.139], [2.621, 0.865, 21.94], [8.586, 6.71, 15.777], [1.211, 6.118, 22.428], [2.58, 9.621, 23.9], [3.873, 4.365, 23.528], [7.83, 2.62, 23.91], [7.873, 4.363, 21.947], [9.271, 6.11, 20.142], [2.874, 4.282, 19.846], [7.895, 5.042, 16.512], [7.873, 0.873, 21.947], [1.461, 2.563, 20.233], [7.872, 7.867, 21.946], [5.02, 9.617, 23.951], [3.874, 0.866, 23.525], [4.442, 4.217, 15.082], [6.46, 6.116, 22.429], [6.734, 6.125, 20.136], [3.874, 7.866, 23.529], [7.83, 9.621, 23.9], [6.8, 9.609, 20.371], [2.623, 4.369, 21.941], [1.533, 9.492, 20.234], [9.125, 7.867, 23.53], [10.274, 2.616, 23.951], [10.594, 0.867, 22.136], [6.687, 8.789, 14.345], [2.166, 6.652, 15.485], [5.021, 2.615, 23.954], [9.085, 1.264, 17.798], [4.301, 4.34, 18.278], [2.632, 0.735, 19.768], [7.83, 6.119, 23.902], [9.258, 9.848, 19.682], [4.092, 0.695, 18.126], [2.623, 7.867, 21.945], [1.21, 9.618, 22.426], [9.126, 0.867, 23.53], [9.83, 7.844, 18.395], [1.99, 7.344, 17.991], [0.224, 2.672, 18.339], [6.248, 6.285, 16.774], [0.294, 6.125, 18.678], [4.971, 0.753, 14.191], [1.255, 2.274, 15.147], [5.38, 6.034, 18.598], [6.505, 10.397, 13.751], [9.315, 2.749, 19.854], [6.716, 0.878, 18.542], [0.836, 8.947, 16.358], [7.486, 1.14, 14.585], [8.582, 9.632, 16.514], [4.52, 7.84, 18.483], [0.393, 1.014, 14.282], [5.896, 9.876, 16.642], [1.12, 0.807, 18.311], [0.192, 2.878, 16.377], [5.739, 2.072, 16.516], [7.472, 0.85, 16.57], [9.355, 4.757, 17.986], [4.122, 0.311, 16.058], [2.83, 5.102, 14.485]]}, "run_times": ["melt and quench of 2 cells with the learned potential PET-MAD, 64 runs (168 atoms): 3,478 to 8,667 s each on 4 vCPUs (AMD EPYC).", "r²SCAN relaxation, 128 runs (168 atoms): 98 to 833 s each on 16 vCPUs (AMD EPYC, Intel Xeon).", "HSE06 single point, 4 runs (168 atoms): 520 to 907 s each on 16 vCPUs (AMD EPYC, Intel Xeon)."]}